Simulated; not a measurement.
{"step": "Pt(acac)2* → Pt(CH3C(O)CHC(CH2)O)(acac)* + H*", "abbreviations": {"acac": "acetylacetonate, C5H7O2"}, "face": "Pt(111)", "about": "Part of a network of reactions for the thermal atomic layer deposition of Pt on itself. The slab was cut from the crystal at rev-vdW-DF2's lattice (a = 3.954 Å), and is 6.8 Å thick, with its lowest 50% of atoms held. In rev-vdW-DF2's tests of this slab with Cl, CO and an adatom, a finer k-mesh than the energies' moved an energy of adsorption by up to 0.02 eV (1.5%), a wider cell (where the site was the same) by 0.03 eV (1.7%), and more held layers by 0.04 eV (2.7%), where the percentages are of those energies' mean size.", "method": "Plane-wave PAW DFT in our DFT code. rev-vdW-DF2 made the structures and vibrations, from starts that learned potentials proposed, and r²SCAN+rVV10, optB88-vdW and RPBE are single points on those structures. optB88-vdW is close kin to rev-vdW-DF2, so their agreement shows little, and RPBE has no dispersion, so it binds large fragments too weakly. A star marks what is adsorbed. Each fragment is alone in its cell on a clean face, where a film that grows is crowded and rough. Energies are electronic, with no zero-point energy unless they say so. The slab is Pt100, with its lowest 50 atoms held, in a cell of 1.69 nm² by 25 Å, with a dipole correction. Its k-mesh is 2×2 shifted for structures and 2×2 shifted for energies, which are extrapolated from a Gaussian smearing of 0.2 eV. Each energy had a search for lower electronic states. rev-vdW-DF2's also tested for a magnet, and the other methods have spin only where it found one. Wavenumbers are with the slab held still, so by the reduced mass the stretch of a bond to one of its atoms is too low, by up to about half where that atom is much the lighter. Reactants and products are each at their lowest found, and apart, from runs that aren't among those timed here. For a metal complex that any cycle doses, a whole silane, H2, O2, O3 and N2O, that is only among the forms in which it lands from the gas. Free molecules and solids were relaxed in rev-vdW-DF2 too, in cells and meshes of their own, and each method has one cutoff for them and the slab. Atoms count as bonded within 1.22 times the sum of their covalent radii plus 0.1 Å, and hollows of different stacking aren't told apart.", "search": "The learned potential PET-MAD began 18 scans and 40 guesses with the bonds half made, and refined the lowest, which it also tried at 24 other places. Another learned potential climbed from 32 copies of the lowest tops. DFT tried 3 of the lowest paths, and a lower one may exist. Moves between sites and conformers are taken to be faster than the step. One calculator jumped between all these structures, which is the likely cause of any warning on its trajectory's energy.", "known_errors": ["Against 15 barriers of small molecules on Ru, Rh, Ir and NiAl, derived from measurements (three are those of functionals that match molecular beams, one of them RPBE), the mean absolute error was 0.41 eV (46% of the mean size) in rev-vdW-DF2, 0.50 (55%) in r²SCAN+rVV10, 0.35 (39%) in optB88-vdW and 0.16 (18%) in RPBE. On average rev-vdW-DF2 put the 7 from the gas 0.56 eV (77%) too low, the 5 splittings on the surface 0.29 eV (31%) too low and the 3 recombinations 0.28 eV (22%) too high. In rev-vdW-DF2, 29 differences between them of over 0.2 eV (0.87 on average) were 58% off, and 86% had the right sign. So rev-vdW-DF2 missed our pass mark (0.2 eV and 25%, with differences under 50% off and 85% right in sign). RPBE met it. Trends between faces are barely tested. No measured case had a halogen, a precursor or a large ligand, or was on Mo or a silicide.", "In all 26 whole reactions that were checked against tabulated enthalpies (of metal halides, carbonyls and RuO₄), all four methods put the way from the gaseous precursor to the film too far uphill, by a mean 1.6 to 1.9 eV a molecule (47% to 57% of the mean size). Their spread doesn't show this error, and how it's shared among the steps is unknown.", "A random 162 steps were searched again on PET-MAD alone, about three times as hard and from another seed. In rev-vdW-DF2 its top was over 0.1 eV lower (about 14% of a typical barrier) in 24, and that much higher in 11. Only 10 of the lower ones were converged saddles that lead to the products, and those were at most 0.5 eV lower.", "As a test of the program alone, VASP made r²SCAN+rVV10 single points on the same structures for 1099 steps of smaller fragments without spin. Its barriers differed from our DFT code's by a mean 0.004 eV (0.6% of their mean size), and by at most 0.03."], "outcome": "The top is a saddle that was converged on DFT's forces, with a negative curvature along its mode. DFT relaxations from its two sides gave the structures before and after it. Those could stop at 0.05 eV/Å, so either may be a shelf and no true minimum.", "top_above_the_reactants_eV": {"rev-vdW-DF2": 0.69, "r²SCAN+rVV10": 0.59, "optB88-vdW": 0.86, "RPBE": 1.07, "range": "0.48 eV, 60% of their mean size (0.27 eV without RPBE)"}, "top_above_the_free_molecule_eV": {"rev-vdW-DF2": -1.77, "r²SCAN+rVV10": -2.61, "optB88-vdW": -1.75, "RPBE": 1.71, "range": "4.32 eV, 220% of their mean size (0.86 eV without RPBE)", "signs": "differ, but only by RPBE's"}, "reaction_energy_eV": {"rev-vdW-DF2": -0.35, "r²SCAN+rVV10": -0.57, "optB88-vdW": -0.18, "RPBE": 0.06, "range": "0.63 eV, 217% of their mean size (0.39 eV without RPBE)", "signs": "differ, but only by RPBE's"}, "rates": {"about": "By transition-state theory, at kT/h over the highest in free energy of the top and the two sides, with no tunnelling, diffusion or count of equivalent paths. Where two fragments meet, a constant is per site, and is to be multiplied by both coverages. The adsorbate's atoms vibrate harmonically on a rigid slab, with imaginary modes and those under 50 cm⁻¹ raised to that, which understates the entropy of what is loosely bound.", "°C": [200, 300, 400], "forward": {"rev-vdW-DF2_zero_point_change_to_the_top_eV": -0.15, "rev-vdW-DF2_prefactor_over_the_top_at_300_°C_per_s": "6.1e+11", "log10_rate_constant_per_s": {"rev-vdW-DF2": [6.0, 7.0, 7.8], "r²SCAN+rVV10": [7.0, 7.9, 8.5], "optB88-vdW": [4.1, 5.5, 6.5], "RPBE": [1.9, 3.7, 4.9], "range": [5.1, 4.2, 3.6], "range_without_RPBE": [2.9, 2.4, 2.0]}}, "backward": {"rev-vdW-DF2_zero_point_change_to_the_top_eV": -0.01, "rev-vdW-DF2_prefactor_over_the_top_at_300_°C_per_s": "1.5e+13", "log10_rate_constant_per_s": {"rev-vdW-DF2": [2.0, 4.0, 5.4], "r²SCAN+rVV10": [0.8, 3.1, 4.6], "optB88-vdW": [2.1, 4.0, 5.4], "RPBE": [2.4, 4.3, 5.7], "range": [1.6, 1.2, 1.1], "range_without_RPBE": [1.3, 0.9, 0.8]}}, "from_the_gas": {"about": "Of an ideal gas that is trapped at every collision, and then either leaves or takes this step, on 15 sites a nm².", "collisions_per_site_and_s_at_10_Pa": [4100.0, 3700.0, 3400.0], "log10_chance_per_collision": {"rev-vdW-DF2": [0.0, 0.0, 0.0], "r²SCAN+rVV10": [0.0, 0.0, 0.0], "optB88-vdW": [0.0, 0.0, 0.0], "RPBE": [-25.8, -22.8, -20.6], "range": [25.8, 22.8, 20.6], "range_without_RPBE": [0.0, 0.0, 0.0]}}}, "in_rev-vdW-DF2": {"apart": {"Pt(acac)2*": "Pt to 1 Pt; C to 1 Pt (×2)", "Pt(CH3C(O)CHC(CH2)O)(acac)*": "Pt to 1 Pt; C to 1 Pt (×4)", "H*": "H to 3 Pt"}, "along_the_path": {"before": {"eV_against_the_top_on_the_structures_mesh": -0.67, "parting_C16–H17_Å": 1.1, "bonded": "Pt to 1 Pt; C to 1 Pt (×3)"}, "top": {"eV_against_the_top_on_the_structures_mesh": 0.0, "parting_C16–H17_Å": 1.46, "bonded": "Pt to 1 Pt; C to 1 Pt (×4); H to 1 Pt"}, "after": {"eV_against_the_top_on_the_structures_mesh": -0.93, "parting_C16–H17_Å": 3.18, "bonded": "Pt to 1 Pt; C to 1 Pt (×4); H to 2 Pt"}}, "at_the_top": {"bonds_to_the_slab_Å": {"Pt1–Pt(s)": [2.81], "C6–Pt(s)": [2.23], "C8–Pt(s)": [2.15], "C16–Pt(s)": [2.31], "H17–Pt(s)": [1.66], "C22–Pt(s)": [2.21]}, "own_bonds_Å": {"C2–C6": 1.52, "Pt1–O7": 1.96, "C6–O7": 1.33, "C6–C8": 1.51, "C8–C10": 1.45, "C10–C11": 1.5, "Pt1–O15": 1.99, "C10–O15": 1.28, "C16–C20": 1.48, "Pt1–O21": 2.0, "C20–O21": 1.28, "C20–C22": 1.45, "C22–C24": 1.46, "C24–C25": 1.5, "Pt1–O29": 2.01, "C24–O29": 1.27}, "bader_charge_e": 0.39, "bader_charges_e": {"Pt1": 1.02, "C2": 0.02, "C6": 0.61, "O7": -0.97, "C8": -0.07, "C10": 0.75, "C11": 0.02, "O15": -1.02, "C16": -0.1, "C20": 0.76, "O21": -1.03, "C22": -0.08, "C24": 0.8, "C25": 0.01, "O29": -1.04}, "work_function_eV": {"clean": 5.94, "with_it": 4.62}, "d_band_centre_of_the_bonded_atoms_when_clean_eV": -2.17, "largest_move_of_a_slab_atom_Å": 0.23, "wavenumbers_cm-1": "891i 44 49 73 78 100 112 115 144 163 183 189 200 209 235 236 246 260 279 285 296 300 319 341 347 382 403 423 459 478 503 551 593 612 660 663 695 695 805 816 876 893 932 933 937 977 983 989 994 1003 1008 1039 1089 1109 1169 1178 1212 1257 1336 1337 1342 1365 1376 1395 1395 1403 1405 1416 1416 1420 1432 1455 1497 1780 2912 2917 2931 2971 2977 2979 2989 2996 3003 3024 3041 3041 3067", "structure_Å": "Pt1 0.00 0.00 2.86; C2 3.05 2.87 2.92; H3 4.02 3.01 2.42; H4 3.22 2.67 3.99; H5 2.46 3.80 2.83; C6 2.28 1.69 2.34; O7 1.07 1.64 2.90; C8 3.11 0.44 2.19; H9 4.18 0.66 2.33; C10 2.76 -0.83 2.80; C11 3.84 -1.77 3.25; H12 4.79 -1.57 2.74; H13 3.53 -2.81 3.07; H14 3.97 -1.64 4.33; O15 1.57 -1.20 3.11; C16 -3.76 1.94 2.43; H17 -3.52 3.00 1.45; H18 -3.51 2.77 3.11; H19 -4.79 1.60 2.57; C20 -2.73 0.88 2.52; O21 -1.55 1.27 2.85; C22 -3.09 -0.50 2.28; H23 -4.18 -0.66 2.28; C24 -2.37 -1.63 2.85; C25 -3.14 -2.86 3.24; H26 -3.44 -2.75 4.29; H27 -2.50 -3.75 3.15; H28 -4.04 -2.98 2.63; O29 -1.14 -1.64 3.13; Pt(s) 0.25 -0.33 0.08; Pt(s) 1.76 2.11 0.21; Pt(s) 3.08 -0.34 0.18; Pt(s) -3.92 2.08 0.12; Pt(s) -2.58 -0.43 0.13"}}, "notes": ["Pt(acac)2* is taken as it lands from the gas, with no full bond from its Pt to the slab. A form with one may be much lower, and may be the one in which it lands on another face.", "Whatever has over nine atoms other than H is in a wider cell than the rest. Each energy is taken against its own cell's clean slab.", "In RPBE the reactant lies above the free molecule at this structure, so that method's rates here mean little."], "run_times": ["a search for a fragment's poses with the learned potential PET-MAD (129 atoms): 2,065 s on 16 vCPUs (AMD EPYC).", "a search for a step's saddles with the learned potential PET-MAD (129 atoms): 1,249 s on 16 vCPUs (AMD EPYC).", "rev-vdW-DF2 search for a saddle and its ends in our DFT code, with the learned potential PET-MAD choosing the steps (129 atoms): 2,460 s on 16 vCPUs (AMD EPYC).", "rev-vdW-DF2 relaxation of a slab in our DFT code (100 atoms): 124 s on 16 vCPUs (Intel Xeon).", "rev-vdW-DF2 single point on a slab in our DFT code, with a search for lower electronic states, 3 runs (100 to 129 atoms): 39 to 723 s each on 16 vCPUs (AMD EPYC).", "r²SCAN+rVV10 single point on a slab in our DFT code, with a search for lower electronic states, 2 runs (100 to 129 atoms): 258 to 598 s each on 16 vCPUs (AMD EPYC, Intel Xeon).", "optB88-vdW single point on a slab in our DFT code, with a search for lower electronic states, 2 runs (100 to 129 atoms): 83 to 121 s each on 16 vCPUs (AMD EPYC).", "RPBE single point on a slab in our DFT code, with a search for lower electronic states, 2 runs (100 to 129 atoms): 104 to 174 s each on 16 vCPUs (AMD EPYC, Intel Xeon).", "searches for saddles and their ends with a learned potential, and not DFT (129 atoms): 23 s on one shared H100.", "rev-vdW-DF2 force constants of an adsorbate by finite differences in our DFT code, 5 runs (129 atoms): 1,764 to 2,940 s each on 16 vCPUs (AMD EPYC, Intel Xeon)."]}